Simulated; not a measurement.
{"material": "A free film of polar orthorhombic (Pca2₁) HfO2 with (011) faces, 8 layers of cations thick, at its crystal's own lattice, with 1 × (H2O taken up) on each face of the cell, with 1 × (H⁺ taken off on the polarisation's positive face and H⁺ added on its negative one) in the cell", "series": ["A free film of polar orthorhombic (Pca2₁) HfO2 with (011) faces, 8 layers of cations thick, at its crystal's own lattice, with n × (H2O taken up) on each face of the cell, with 1 × (H⁺ taken off on the polarisation's positive face and H⁺ added on its negative one) in the cell. What changes is the number n.", "A free film of polar orthorhombic (Pca2₁) HfO2 with (011) faces, 8 layers of cations thick, at its crystal's own lattice, with 1 × (H2O taken up) on each face of the cell. What changes is what cancels the polarisation's bound charge.", "A free film of a compound in the phase polar orthorhombic (Pca2₁) with (011) faces, 8 layers of cations thick, at its crystal's own lattice, with 1 × (H2O taken up) on each face of the cell, with 1 × (H⁺ taken off on the polarisation's positive face and H⁺ added on its negative one) in the cell. What changes is the compound."], "method": "Plane-wave PAW DFT in VASP 6.6.1, with static nuclei and a 600 eV cutoff, on a neutral periodic film of Hf16O34H4 with 14 Å of vacuum and a dipole correction. It was cut from the crystal's r²SCAN+rVV10 structure (indexed on a cell of 5.225, 5.015 and 5.038 Å at 90.0°, 90.0° and 90.0°), with a face of 5.225 × 7.108 Å at 90.0°. Energies are on a 2×1 k-mesh that is shifted off Γ. Levels are on a 2×2 one with Γ, which can miss a band's edge, and so are HSE06's energies, as differences from r²SCAN+rVV10's. One-shot HSE06 is HSE06's energy and levels on r²SCAN+rVV10's orbitals, without self-consistency. There is no vibrational energy, substrate or electrode. The learned potential PET-MAD, with an electrostatic term of ours, relaxed 906 arrangements of a face on 1 cut of the crystal, with the inside held, and then 46 whole films. With its steps, r²SCAN+rVV10 relaxed 3 structures, and this is the lowest that keeps the phase. The others ended +0.01 and +0.09 eV from it. No larger cell was searched, and no other phase unless the film fell into it. Every atom was free, with no symmetry. The other functionals' values are single points on that structure and on its crystal's. By our own marks, a film keeps its phase if at most a twentieth of its middle layers' bonds break, as few are new, and as vectors they lie within 0.35 Å of the crystal's on average. A bond that moves by over 1.2 Å counts as broken.", "known_errors": ["We have no measured energy for this sort of ending.", "The crystals' ionisation energies in HSE06, one-shot or self-consistent, against 9 from photoemission on oxides and GaN: 7% off on average (our mark is 10%), and 3 are too large in size; the changes between them are 71% off (mark 50%), and 24 of 27 go the right way. This missed our marks.", "A search with twice the effort, from another seed, found a lower form, by over 0.02 J/m², in 3 of 34 films with an ending or moved ions that keep their phase. The largest gain was 0.09 J/m², or 8% of their mean surface energy.", "The records give the forms so found, but a film with no such start may have missed as much.", "With hydrogen on the faces, the levels depend on which of several nearly tied arrangements is lowest. In 33 of our first 94 watered films with several forms, those within 0.1 eV of each other differed by over 0.5 eV in the vacuum's step, and by up to 1.9 eV, or 30% of an ionisation energy.", "In PBEsol, Quantum ESPRESSO's energies for each area differ from VASP's by 1.1% on average, in 82 of our bare films.", "On average over the 348 of our bare HfO2 films that had both, one-shot HSE06 differs from self-consistent HSE06 by 0.3% in the energy for each area, +0.05 eV (+0.6%) in the ionisation energy and +0.13 eV (+2.5%) in the gap.", "Another code, our DFT code, with its own PAW files, puts the polar, antipolar and tetragonal crystals' r²SCAN+rVV10 energies over the monoclinic's within 2.1 meV per cation of VASP's, and within 3.5%."], "doubts": ["Some of these results are doubtful; see the notes after them."], "thickness_at_the_crystal's_density_nm": 1.42, "r²SCAN+rVV10_phase": "Of the 81 bonds that its middle has as cut, it has broken 0, and it has made 1 new. As vectors they lie 0.10 Å from the crystal's. The coordination there is 6.8. So it keeps its phase.", "energies": {"about": "The film's energy over that of its crystal and the gases, for the area of its two faces, so it's their mean. The cell takes up 2 H2O, as free molecules at 0 K.", "surface_energy_J_per_m2": {"r²SCAN+rVV10": 1.093, "r²SCAN": 0.891, "PBEsol": 0.8, "LDA": 0.874, "one-shot HSE06": 0.816, "spread_as_percent_of_the_main_value": 27}, "the_compound's_usual_phase": "monoclinic (P2₁/c)", "the_film's_energy_over_that_phase's_crystal_and_the_gases_meV_per_cation": {"r²SCAN+rVV10": 361.4, "r²SCAN": 319.9, "PBEsol": 291.7, "LDA": 301.9, "one-shot HSE06": 308.4}, "its_own_crystal's_part_of_that_meV_per_cation": {"r²SCAN+rVV10": 44.8, "r²SCAN": 61.7, "PBEsol": 60.0, "LDA": 48.6, "one-shot HSE06": 71.9}, "coverage": "2.69 × (H2O taken up) per nm²", "energy_of_the_change_from_the_bare_film_eV": {"for": "the whole cell", "r²SCAN+rVV10": -4.929, "r²SCAN": -4.621, "PBEsol": -4.421, "LDA": -5.125, "one-shot HSE06": -4.239, "methods_agree_on_the_sign": "yes"}}, "r²SCAN+rVV10_stress": {"about": "The film's stress beyond its crystal's, as the mean of its two faces. It's positive where a face would shrink, and x is along the cell's first axis.", "surface_stress_N_per_m": {"xx": -0.49, "yy": 2.14, "xy": -0.22}}, "r²SCAN+rVV10_polarisation": {"the_crystal's_bound_charge_by_formal_charges": "0.91 e on each face of the cell (39 μC/cm²), positive on the bottom", "opposite_charge_of_the_moved_ions_e": 1, "cations'_mean_shift_against_the_anions_along_x_y_and_the_normal_A": {"in_the_crystal": [0.0, 0.204, -0.203], "in_the_film's_middle": [0.003, 0.217, -0.213]}, "about_that_shift": "The film's is the crystal's, plus the mean change in each middle cation's offset from the centre of the 8 anions that are its nearest in the unstrained crystal.", "that_shift_in_the_middle_along_the_crystal's_as_percent_of_it": 106}, "levels_eV": {"the_top's_vacuum_over_the_bottom's": {"r²SCAN+rVV10": -0.34, "r²SCAN": -0.35, "PBEsol": -0.26, "LDA": -0.22}, "about_the_edges": "Against the vacuum beside each face. The film's own edges are its last filled and first empty levels, wherever in the film they lie. The crystal's edges are those of the bulk, placed by the mean potential at the middle layers' cations, so they leave out surface states and confinement.", "the_film's_own_edges": {"r²SCAN+rVV10": {"top": {"ionisation_energy": 6.61, "electron_affinity": 2.28}, "bottom": {"ionisation_energy": 6.96, "electron_affinity": 2.63}, "gap": 4.33}, "one-shot HSE06": {"top": {"ionisation_energy": 7.37, "electron_affinity": 1.81}, "bottom": {"ionisation_energy": 7.71, "electron_affinity": 2.15}, "gap": 5.56}}, "the_crystal's_edges": {"r²SCAN+rVV10": {"top": {"ionisation_energy": 7.14, "electron_affinity": 2.14}, "bottom": {"ionisation_energy": 7.49, "electron_affinity": 2.48}, "gap": 5.01}, "one-shot HSE06": {"top": {"ionisation_energy": 7.9, "electron_affinity": 1.63}, "bottom": {"ionisation_energy": 8.25, "electron_affinity": 1.97}, "gap": 6.27}}, "change_in_the_crystal's_ionisation_energy_from_the_bare_film_as_the_faces'_mean": {"r²SCAN+rVV10": 0.97, "one-shot HSE06": 0.96, "methods_agree_on_the_sign": "yes"}}, "r²SCAN+rVV10_structure": {"about": "Coordinations are Hoppe's effective ones, with their weighted bond lengths. An anion's charge is Bader's, with its hydrogens'. A face's anions are those down to 1.2 Å under its outer layer of cations.", "space_group_within_0.05_A": "P1", "its_cut_leaves_two_like_faces": false, "the_crystal": {"coordination": 6.8, "bond_A": 2.131, "bader_charge_e": 2.66, "anions": ["4 O on 3 cations at 2.10 Å, -1.32 e", "4 O on 4 cations at 2.17 Å, -1.34 e"]}, "layers_of_cations_from_the_top": {"coordination": [5.8, 6.7, 6.7, 6.8, 6.7, 6.8, 6.5, 5.6], "bond_A": [2.085, 2.133, 2.129, 2.131, 2.132, 2.134, 2.126, 2.074], "bader_charge_e": [2.63, 2.67, 2.66, 2.66, 2.66, 2.66, 2.64, 2.61]}, "spacings_between_them_A": [1.639, 1.843, 1.744, 1.816, 1.722, 1.969, 1.382], "their_changes_from_the_crystal's_percent": [-7.7, 3.7, -1.9, 2.2, -3.1, 10.8, -22.2], "each_face's_anions_and_any_foreign_ones_inside": {"top": ["3 O on 3 cations at 2.09 Å, -1.30 e", "1 OH on 1 cation at 2.03 Å, -0.66 e", "2 OH on 2 cations at 2.20 Å, -0.70 e"], "bottom": ["1 O on 2 cations at 1.98 Å, -1.26 e", "3 O on 3 cations at 2.09 Å, -1.29 e", "1 OH on 1 cation at 1.93 Å, -0.63 e"]}, "cell_A": [[5.225, 0.0, 0.0], [0.0, 7.108, 0.0], [0.0, 0.0, 30.8]], "fractional_positions": {"H": "0.8260 0.2723 0.7725; 0.8145 0.9848 0.7408; 0.1802 0.9269 0.7361; 0.0638 0.8635 0.2275", "O": "0.6988 0.1777 0.7665; 0.3650 0.9494 0.7347; 0.2786 0.4940 0.7197; 0.8557 0.8844 0.7193; 0.7479 0.4640 0.7082; 0.1314 0.2060 0.6779; 0.2284 0.7500 0.6609; 0.6338 0.1407 0.6600; 0.7360 0.7164 0.6496; 0.3684 0.4642 0.6200; 0.8696 0.3910 0.6039; 0.2632 0.0043 0.6030; 0.7626 0.9659 0.5925; 0.1277 0.7156 0.5618; 0.2356 0.2565 0.5451; 0.6313 0.6432 0.5447; 0.7364 0.2169 0.5356; 0.3744 0.9639 0.5059; 0.2685 0.5104 0.4874; 0.8748 0.8926 0.4863; 0.7612 0.4683 0.4784; 0.1288 0.2169 0.4485; 0.6191 0.1314 0.4297; 0.2441 0.7632 0.4282; 0.7423 0.7174 0.4185; 0.8535 0.3745 0.3812; 0.3163 0.4722 0.3792; 0.2517 0.0203 0.3694; 0.7529 0.9717 0.3585; 0.6788 0.6168 0.3222; 0.1712 0.7373 0.3210; 0.2601 0.2559 0.3081; 0.7733 0.2435 0.3056; 0.9992 0.9525 0.2480", "Hf": "0.4778 0.2444 0.7145; 0.5258 0.7073 0.7056; 0.0285 0.4829 0.6617; 0.9655 0.9751 0.6519; 0.4628 0.7408 0.5984; 0.5315 0.2277 0.5955; 0.0319 0.9952 0.5415; 0.9660 0.4759 0.5393; 0.4691 0.2404 0.4840; 0.5369 0.7331 0.4788; 0.0359 0.5047 0.4307; 0.9630 0.9871 0.4202; 0.4705 0.7508 0.3650; 0.5297 0.2324 0.3581; 0.0062 0.4731 0.3248; 0.0280 0.0214 0.3085"}}, "notes_on_the_results": {"doubts": ["The bare film that its change counts from is only metastable, 0.36 J/m² over one that has left the phase, in r²SCAN+rVV10."]}, "run_times": ["a crystal's r²SCAN+rVV10 relaxation in VASP, with steps from PET-MAD (12 atoms): 430 s on 8 vCPUs (AMD EPYC).", "a search of the faces with the learned potential PET-MAD, 5 runs (48 to 54 atoms): 299 to 552 s each on 16 vCPUs (AMD EPYC, Intel Xeon).", "a film's r²SCAN+rVV10 relaxation in VASP, with steps from PET-MAD, 10 runs (48 to 54 atoms): 457 to 2,194 s each on 16 vCPUs (AMD EPYC, Intel Xeon).", "relaxations with the learned potential PET-MAD, 2 runs (48 to 54 atoms): 36 to 75 s each on 8 vCPUs (AMD EPYC).", "a film's single points in VASP, in r²SCAN+rVV10, r²SCAN, PBEsol and the LDA, with Bader's charges by critic2, 2 runs (48 to 54 atoms): 600 to 892 s each on 16 vCPUs (AMD EPYC, Intel Xeon).", "a film's one-shot HSE06 single point in VASP, after one in r²SCAN+rVV10, 2 runs (48 to 54 atoms): 608 to 613 s each on 16 vCPUs (AMD EPYC, Intel Xeon).", "a crystal's single points in VASP, in r²SCAN+rVV10, r²SCAN, PBEsol and the LDA, with Bader's charges by critic2, 2 runs (12 atoms): 138 to 257 s each on 8 vCPUs (AMD EPYC, Intel Xeon).", "a crystal's one-shot HSE06 single point in VASP, after one in r²SCAN+rVV10, 3 runs (12 atoms): 124 to 135 s each on 8 vCPUs (AMD EPYC, Intel Xeon).", "a crystal's r²SCAN+rVV10 relaxation in VASP, with steps from PET-MAD (12 atoms): 473 s on 16 vCPUs (AMD EPYC).", "a crystal's single points in VASP, in r²SCAN+rVV10, r²SCAN, PBEsol and the LDA, with Bader's charges by critic2 (12 atoms): 176 s on 16 vCPUs (AMD EPYC).", "a film's HSE06 single point in VASP, after one in r²SCAN+rVV10 (48 atoms): 4,595 s on 32 vCPUs (AMD EPYC).", "a crystal's HSE06 single point in VASP, after one in r²SCAN+rVV10 (12 atoms): 711 s on 32 vCPUs (AMD EPYC).", "a molecule's r²SCAN+rVV10 relaxation in VASP, and its single points in the other functionals (3 atoms): 457 s on 16 vCPUs (AMD EPYC)."]}